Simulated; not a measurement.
{"formula": "EuF3", "space_group": "Pnma", "property": "formation and cohesive energy", "units": {"formation energy": "eV per atom", "cohesive energy": "eV per atom"}, "notes": ["The measured volume is a single paper's, mostly at room temperature, and other papers' can differ from it by 1 or 2%.", "These energies are for 0 K, without zero-point motion, and without spin–orbit coupling unless their method names it.", "The starting structure is a measured one from the Crystallography Open Database, with 16 atoms in the primitive cell.", "Each ground state has the lowest of a few collinear magnetic orders, which needn't be the real crystal's.", "A method without structure_from relaxed the crystal itself. Its time sums all of its runs on this crystal, with any search of magnetic orders. A method with structure_from starts from that ground state, whose runs its time leaves out, and so does one with relaxed_again_from, which then relaxes the crystal by its own method. Runs on elements and free atoms, which many crystals share, are mostly left out too. Machines differ, so like runs' times can differ severalfold. K-points are counted before symmetry."], "notes_on_several_methods": [{"methods": ["LDA", "BLYP", "PBE", "PBEsol", "revPBE", "RPBE", "BEEF-vdW", "optB86b-vdW", "optB88-vdW", "PBE+D3", "rev-vdW-DF2", "revPBE+D3", "rVV10", "vdW-DF-cx", "vdW-DF3-opt2"], "note": "The ground state's runs didn't search the filling of the open d or f shell, so a state of lower energy, perhaps with a gap, may have been missed."}], "calculated": {"learned potentials": [{"method": "MACE-MPA-0 (a learned potential that was trained on PBE), at its own relaxed structure and not DFT's", "program": "UPET 0.3.1; MACE 0.3.16; ASE 3.30", "values": {"formation energy": -3.461}, "vCPU_hours": 0.58, "longest_run": "The learned potentials MACE-MPA-0, PET-OMat and PET-OMATPES, relaxation in each (38 atoms): 63 s on 4 vCPUs (AMD EPYC)", "time_is_shared_with": ["PET-OMATPES", "PET-OMat"]}, {"method": "PET-OMat (a learned potential that was trained on PBE), at its own relaxed structure and not DFT's", "program": "UPET 0.3.1; MACE 0.3.16; ASE 3.30", "values": {"formation energy": -3.54}, "vCPU_hours": 0.58, "longest_run": "The learned potentials MACE-MPA-0, PET-OMat and PET-OMATPES, relaxation in each (38 atoms): 63 s on 4 vCPUs (AMD EPYC)", "time_is_shared_with": ["PET-OMATPES", "MACE-MPA-0"]}, {"method": "PET-OMATPES (a learned potential that was trained on r²SCAN), at its own relaxed structure and not DFT's", "program": "UPET 0.3.1; MACE 0.3.16; ASE 3.30", "notes": ["In our tests against r²SCAN, PET-OMATPES's formation energies were typically 0.1 eV too low for each Eu (with a scatter of 0.05)."], "values": {"formation energy": -3.997}, "vCPU_hours": 0.58, "longest_run": "The learned potentials MACE-MPA-0, PET-OMat and PET-OMATPES, relaxation in each (38 atoms): 63 s on 4 vCPUs (AMD EPYC)", "time_is_shared_with": ["PET-OMat", "MACE-MPA-0"]}], "the local density approximation": [{"method": "LDA", "program": "our DFT code", "notes": ["Its PAW files were made for PBE, and in tests two programs' LDA formation energies typically differed by 0.01 eV per atom, and by 0.02 in oxides."], "values": {"formation energy": -3.947}, "volume_above_measured_percent": -5.6, "magnetic_order": "ferromagnetic", "vCPU_hours": 1.8, "longest_run": "Our DFT code, LDA single point (32 atoms, 224 k-points, spin-polarised): 72 s on 16 vCPUs (Intel Xeon)"}], "GGAs": [{"method": "BLYP", "program": "our DFT code", "values": {"formation energy": -3.737}, "volume_above_measured_percent": 13.4, "magnetic_order": "ferromagnetic, undecided", "vCPU_hours": 12, "longest_run": "Our DFT code, BLYP relaxation (16 atoms, 200 k-points, spin-polarised, 23 steps): 12 min on 16 vCPUs (AMD EPYC)"}, {"method": "PBE", "program": "VASP 6.6.1", "values": {"formation energy": -3.614}, "volume_above_measured_percent": 3.8, "magnetic_order": "ferromagnetic"}, {"method": "PBE", "program": "our DFT code", "values": {"formation energy": -3.605}, "volume_above_measured_percent": 3.7, "magnetic_order": "ferromagnetic", "vCPU_hours": 2.2, "longest_run": "Our DFT code, PBE relaxation (64 atoms, 48 k-points, spin-polarised, 9 steps): 85 s on 16 vCPUs (AMD EPYC)"}, {"method": "PBEsol", "program": "our DFT code", "values": {"formation energy": -3.669}, "volume_above_measured_percent": -1.4, "magnetic_order": "ferromagnetic", "vCPU_hours": 1.5, "longest_run": "Our DFT code, PBEsol single point (64 atoms, 108 k-points, spin-polarised): 47 s on 16 vCPUs (AMD EPYC)"}, {"method": "PBEsol", "program": "VASP 6.6.1", "values": {"formation energy": -3.677}, "volume_above_measured_percent": -1.4, "magnetic_order": "ferromagnetic"}, {"method": "revPBE", "program": "our DFT code", "caution": "Some of these results are doubtful; see the notes after them.", "values": {"formation energy": -3.454}, "volume_above_measured_percent": 15.3, "magnetic_order": "ferromagnetic, undecided", "vCPU_hours": 3.8, "longest_run": "Our DFT code, revPBE single point (16 atoms, 72 k-points, spin-polarised, light settings): 2.1 min on 4 vCPUs (AMD EPYC)", "notes_on_the_results": {"notes": ["Its relaxation moved far from the starting structure, so its bonding may differ from the real crystal's."]}}, {"method": "RPBE", "program": "our DFT code", "caution": "Some of these results are doubtful; see the notes after them.", "values": {"formation energy": -3.455}, "volume_above_measured_percent": 17.0, "magnetic_order": "ferromagnetic", "vCPU_hours": 5.8, "longest_run": "Our DFT code, RPBE relaxation (32 atoms, 192 k-points, spin-polarised, 5 steps): 5.0 min on 16 vCPUs (Intel Xeon)", "notes_on_the_results": {"notes": ["Its relaxation moved far from the starting structure, so its bonding may differ from the real crystal's."]}}], "GGAs with dispersion forces": [{"method": "BEEF-vdW", "program": "VASP 6.6.1", "values": {"formation energy": -3.656}, "volume_above_measured_percent": 13.3, "magnetic_order": "antiferromagnetic"}, {"method": "optB86b-vdW", "program": "VASP 6.6.1", "values": {"formation energy": -3.802}, "volume_above_measured_percent": 0.6, "magnetic_order": "ferromagnetic"}, {"method": "optB88-vdW", "program": "VASP 6.6.1", "values": {"formation energy": -3.875}, "volume_above_measured_percent": 1.5, "magnetic_order": "ferromagnetic"}, {"method": "PBE+D3", "program": "our DFT code", "values": {"formation energy": -3.674}, "volume_above_measured_percent": 1.8, "magnetic_order": "ferromagnetic", "vCPU_hours": 3.6, "longest_run": "Our DFT code, PBE+D3 relaxation (64 atoms, 48 k-points, spin-polarised, 9 steps): 3.9 min on 16 vCPUs (Intel Xeon)"}, {"method": "rev-vdW-DF2", "program": "VASP 6.6.1", "values": {"formation energy": -3.779}, "volume_above_measured_percent": 1.0, "magnetic_order": "ferromagnetic"}, {"method": "revPBE+D3", "program": "our DFT code", "values": {"formation energy": -3.577}, "volume_above_measured_percent": 3.7, "magnetic_order": "ferromagnetic", "vCPU_hours": 2.6, "longest_run": "Our DFT code, revPBE+D3 relaxation (32 atoms, 90 k-points, spin-polarised, 8 steps): 83 s on 16 vCPUs (AMD EPYC)"}, {"method": "rVV10", "program": "VASP 6.6.1", "values": {"formation energy": -3.869}, "volume_above_measured_percent": 2.6, "magnetic_order": "ferromagnetic, undecided"}, {"method": "vdW-DF-cx", "program": "VASP 6.6.1", "values": {"formation energy": -3.733}, "volume_above_measured_percent": -0.2, "magnetic_order": "ferromagnetic"}, {"method": "vdW-DF2", "program": "VASP 6.6.1", "values": {"formation energy": -3.96}, "volume_above_measured_percent": 7.8, "magnetic_order": "ferromagnetic"}, {"method": "vdW-DF3-opt2", "program": "VASP 6.6.1", "values": {"formation energy": -3.817}, "volume_above_measured_percent": 0.4, "magnetic_order": "ferromagnetic"}, {"method": "BEEF-vdW, with its ensemble's spread", "program": "VASP 6.6.1", "relaxed_again_from": "r²SCAN", "magnetic_order_of_its_ground_state": "ferromagnetic, undecided", "uncertainty_of_the_calculation": {"formation energy": 0.26}, "values": {"formation energy": -3.654}}], "meta-GGAs": [{"method": "LAK", "program": "VASP 6.6.1", "values": {"formation energy": -4.059}, "volume_above_measured_percent": 1.7, "magnetic_order": "antiferromagnetic, undecided"}, {"method": "r²SCAN", "program": "our DFT code", "values": {"formation energy": -3.992, "cohesive energy": 5.2}, "volume_above_measured_percent": -0.1, "magnetic_order": "ferromagnetic, undecided", "vCPU_hours": 3.3, "longest_run": "Our DFT code, r²SCAN relaxation (16 atoms, 90 k-points, spin-polarised, 7 steps): 88 s on 16 vCPUs (AMD EPYC)"}, {"method": "r²SCAN+D3", "program": "our DFT code", "values": {"formation energy": -4.029}, "volume_above_measured_percent": -0.9, "magnetic_order": "ferromagnetic, undecided", "vCPU_hours": 2.5, "longest_run": "Our DFT code, r²SCAN+D3 relaxation (32 atoms, 90 k-points, spin-polarised, 2 steps): 2.2 min on 16 vCPUs (AMD EPYC)"}, {"method": "r²SCAN+D4", "program": "our DFT code", "values": {"formation energy": -4.03}, "volume_above_measured_percent": -0.7, "magnetic_order": "ferromagnetic, undecided", "vCPU_hours": 3.1, "longest_run": "Our DFT code, r²SCAN+D4 relaxation (32 atoms, 90 k-points, spin-polarised, 3 steps): 2.6 min on 16 vCPUs (Intel Xeon)"}, {"method": "r²SCAN+rVV10", "program": "our DFT code", "values": {"formation energy": -4.062, "cohesive energy": 5.33}, "volume_above_measured_percent": -1.4, "magnetic_order": "ferromagnetic, undecided", "vCPU_hours": 4.8, "longest_run": "Our DFT code, r²SCAN+rVV10 relaxation (16 atoms, 90 k-points, spin-polarised, 7 steps): 2.7 min on 16 vCPUs (AMD EPYC)"}], "hybrid functionals": [{"method": "B3LYP", "program": "our DFT code", "values": {"formation energy": -3.996}, "volume_above_measured_percent": 3.4, "magnetic_order": "ferromagnetic, undecided", "vCPU_hours": 25, "longest_run": "Our DFT code, B3LYP single point (32 atoms, 3×3×3 k-mesh, spin-polarised): 15 min on 32 vCPUs (AMD EPYC)", "notes_on_the_results": {"notes": ["Its formation energy is from distorted bcc Eu (space group Cmme, antiferromagnetic in the lowest state that our search found in B3LYP) and F₂ molecules."]}}, {"method": "HSE06", "program": "our DFT code", "values": {"formation energy": -3.865}, "volume_above_measured_percent": 0.8, "magnetic_order": "ferromagnetic, undecided", "vCPU_hours": 27, "longest_run": "Our DFT code, HSE06 single point (32 atoms, 3×3×3 k-mesh, spin-polarised): 18 min on 32 vCPUs (AMD EPYC)", "notes_on_the_results": {"notes": ["Its formation energy is from distorted bcc Eu (space group Cmme, antiferromagnetic in the lowest state that our search found in HSE06) and F₂ molecules."]}}, {"method": "HSE06+D3", "program": "our DFT code", "values": {"formation energy": -3.951}, "volume_above_measured_percent": -1.2, "magnetic_order": "ferromagnetic, undecided", "vCPU_hours": 26, "longest_run": "Our DFT code, HSE06+D3 single point (32 atoms, 3×3×3 k-mesh, spin-polarised): 15 min on 32 vCPUs (AMD EPYC)", "notes_on_the_results": {"notes": ["Its formation energy is from distorted bcc Eu (space group Cmme, antiferromagnetic in the lowest state that our search found in HSE06+D3) and F₂ molecules."]}}, {"method": "HSEsol", "program": "our DFT code", "values": {"formation energy": -3.937}, "volume_above_measured_percent": -2.6, "magnetic_order": "ferromagnetic, undecided", "vCPU_hours": 110, "longest_run": "Our DFT code, HSEsol relaxation (32 atoms, 3×3×3 k-mesh, spin-polarised, 5 steps): 82 min on 32 vCPUs (AMD EPYC)", "notes_on_the_results": {"notes": ["Its formation energy is from distorted bcc Eu (space group Cmme, antiferromagnetic in the lowest state that our search found in HSEsol) and F₂ molecules."]}}, {"method": "PBE0", "program": "our DFT code", "values": {"formation energy": -3.886}, "volume_above_measured_percent": 0.7, "magnetic_order": "ferromagnetic, undecided", "vCPU_hours": 26, "longest_run": "Our DFT code, PBE0 single point (32 atoms, 3×3×3 k-mesh, spin-polarised): 18 min on 32 vCPUs (AMD EPYC)", "notes_on_the_results": {"notes": ["Its formation energy is from distorted bcc Eu (space group Cmme, antiferromagnetic in the lowest state that our search found in PBE0) and F₂ molecules."]}}, {"method": "r²SCAN0", "program": "our DFT code", "values": {"formation energy": -4.161}, "volume_above_measured_percent": -1.2, "magnetic_order": "ferromagnetic, undecided", "vCPU_hours": 24, "longest_run": "Our DFT code, r²SCAN0 single point (32 atoms, 3×3×3 k-mesh, spin-polarised): 15 min on 32 vCPUs (AMD EPYC)", "notes_on_the_results": {"notes": ["Its formation energy is from distorted bcc Eu (space group Cmme, antiferromagnetic in the lowest state that our search found in r²SCAN0) and F₂ molecules."]}}, {"method": "r²SCANh", "program": "our DFT code", "values": {"formation energy": -4.065}, "volume_above_measured_percent": -0.6, "magnetic_order": "ferromagnetic, undecided", "vCPU_hours": 18, "longest_run": "Our DFT code, r²SCANh single point (32 atoms, 3×3×3 k-mesh, spin-polarised): 10 min on 32 vCPUs (AMD EPYC)", "notes_on_the_results": {"notes": ["Its formation energy is from distorted bcc Eu (space group Cmme, antiferromagnetic in the lowest state that our search found in r²SCANh) and F₂ molecules."]}}]}, "without_a_value": [{"methods": ["SCAN in VASP"], "why": "Our set-up doesn't run it."}, {"methods": ["AM05 in VASP"], "why": "It ran, and gave no value of this that we count. Its report says: Elemental F couldn't be calculated in AM05, so there is no formation energy."}, {"methods": ["r²SCAN in VASP"], "why": "It gave no result. It was stopped before it finished."}, {"methods": ["r²SCAN in ABINIT"], "why": "It ran, and gave no value of this that we count."}, {"methods": ["revTPSS in VASP"], "why": "Our set-up doesn't run it."}, {"methods": ["MS2 in VASP"], "why": "Our set-up doesn't run it."}, {"methods": ["r²SCAN-L in VASP"], "why": "Our set-up doesn't run it."}, {"methods": ["OFR2 in VASP"], "why": "Our set-up doesn't run it."}, {"methods": ["AFQMC on cohesion, on r²SCAN in our DFT code"], "why": "Our set-up doesn't run it: AFQMC isn't set up for Eu, for want of an atomic dataset with which its Hartree–Fock and RPA parts are known to be sound."}, {"methods": ["diffusion Monte Carlo on cohesion, on r²SCAN in our DFT code"], "why": "Our set-up doesn't run it: This tool has no energy for a free atom of Eu."}, {"methods": ["the RPA on formation and cohesion, on r²SCAN in our DFT code"], "why": "Our set-up doesn't run it: For the magnetic cell of this crystal, with 32 atoms in 407 Å³, one of the RPA's runs could outlast the 20 hours on 32 vCPUs that a run is given here. The time also goes by a cell's electrons and its symmetry, and is longer for a metal, a magnet or a narrow gap, which take a finer k-mesh here."}]}